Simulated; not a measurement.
{"formula": "Mg2CrRh5B2", "space_group": "P4/mbm", "property": "vacancy", "of": {"defect": "Mg vacancy", "charge": 0}, "method": {"name": "r²SCAN supercell, relaxed in a fixed cell", "program": "dft", "known_error": "In 25 pure metals the vacancy's energy was 0.3 eV from the measured one on average and up to 1.1 eV off; no alloy or metallic compound was checked, and of magnetic compounds only two oxides, whose O vacancies were 0.3 and 0.9 eV too high."}, "notes": ["It is in an antiferromagnetic supercell of 80 atoms that repeats every 11.0 Å.", "In the compound the chemical potential of Mg is at most its element's, and wherever it is lower, the vacancy costs less by as much.", "The remaining notes are on the crystal's structure and ground state.", "r²SCAN can give a metal moments that are too large, or that the real one lacks, and can choose the wrong order."], "values": {"formation_energy_with_its_atom_put_in_its_element_eV": 3.08, "the_same_with_no_atom_moved_eV": 3.24, "element_as": "hcp Mg (space group P6_3/mmc)", "change_of_net_moment_muB": 0.0}, "structure": {"cell": {"a": 9.399, "c": 2.897}, "sites": [["Mg", "4g", 0.1769, 0.6769, 0], ["Cr", "2a", 0, 0, 0], ["Rh", "2c", 0, 0.5, 0.5], ["Rh", "8j", 0.0711, 0.2176, 0.5], ["B", "4g", 0.3756, 0.8756, 0]], "relaxed_in": "r²SCAN", "starting_structure": "a calculated one from the Materials Cloud three-dimensional crystals database, as copied in the data set Massive Atomic Diversity"}, "ground_state": {"method": "r²SCAN", "program": "dft", "energy_above_hull_meV_per_atom": 0, "magnetic_order": "antiferromagnetic"}, "notes_on_the_results": {"notes": ["Relaxing moves the nearest atoms: 3 B by 0.02 Å inwards on average; 10 Rh by 0.01 Å outwards on average; 2 Mg by 0.17 Å inwards.", "A learned potential (PET-OMat) gave DFT its first guess, and found no other low minimum by pushing the atoms around this vacancy."]}, "run_times": {"this_property": ["The learned potential PET-OMat, relaxations of a supercell with a vacancy (79 atoms, 1 defect position): 47 s on 16 vCPUs (AMD EPYC).", "r²SCAN relaxation in a fixed cell, 2 runs (3×3×3 k-mesh, spin-polarised): 88 s (79 atoms, 5 steps) and 2.9 min (80 atoms, 4 steps) on 16 vCPUs.", "r²SCAN single point, 4 runs (spin-polarised): from 14 s (40 atoms, 54 k-points) to 14 min (79 atoms, 144 k-points) on 16 vCPUs, summing to 17 min.", "Together these used 5.8 vCPU-hours.", "Its runs, timed or not, include those on the perfect crystal, but not any shared ones behind its element's energy."]}}